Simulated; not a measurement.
{"formula": "CuGaS2", "space_group": "I-42d", "property": "the electronic permittivity and Born charges in a chosen functional, on the same structure", "method": {"name": "the electrons' response, starting from the crystal as relaxed in r²SCAN", "program": "our DFT code", "settings": {"functional": "pbesol"}, "run_in": "PBEsol", "as_run": ["Our DFT code calculated the response to a field by perturbation theory in PBEsol, on the structure from r²SCAN."], "by_quantity": ["birefringence: PBEsol, on the structure from r²SCAN, of the electrons alone, at long wavelengths; in size", "electronic permittivity: PBEsol, on the structure from r²SCAN", "refractive index: PBEsol, on the structure from r²SCAN, of the electrons alone, at long wavelengths"], "in_general": "Perturbation theory in the chosen functional, with no U, gives the electrons' response to a uniform field, with local fields and exchange and correlation. The structure and magnetic order stay the ground state's, so a difference between functionals is the electrons' alone. Against about 20 crystals' measurements, the mean permittivity in PBEsol was typically 10% high, in r²SCAN 4% high and in HSE06 2% off, more at narrow gaps. Our DFT code, or in a repeat VASP, gives the permittivity and the Born charges, and our own scripts impose the crystal's symmetry and the charges' sum rule, and take square roots for the indices."}, "notes": ["Our DFT code calculated the response to a field by perturbation theory in PBEsol, on the structure from r²SCAN."], "values": {"electronic_permittivity_in_PBEsol": 8.73, "refractive_index_in_PBEsol": 2.955, "birefringence_in_PBEsol": 0.003}, "structure": {"cell": {"a": 5.319, "c": 10.513}, "sites": [["Cu", "4a", 0, 0, 0], ["Ga", "4b", 0, 0, 0.5], ["S", "8d", 0.2501, 0.25, 0.125]], "relaxed_in": "r²SCAN", "starting_structure": "a measured one from the Crystallography Open Database"}, "notes_on_the_results": {"notes": ["Electronic permittivity ε∞, with the ions held: 8.72 in the plane of a and b and 8.74 along c, with a mean of 8.73. Well below the gap and above the vibrations, the mean gives a refractive index of 2.955, and the birefringence is 0.003, with the higher index for a field along c.", "Born charges in e, as means over directions: Cu +0.68, Ga +2.73, S −1.71 (principal values −2.64, −1.45 and −1.02)."]}, "run_times": {"this_calculation": ["Our DFT code, PBEsol single point (8 atoms, 147 k-points): 4 s on 4 vCPUs (Intel Xeon).", "Our DFT code, PBEsol DFPT permittivity and Born charges with their ground state (8 atoms, 147 k-points, 3,264-point non-uniform k-mesh for the field's response in a reduced basis): 3.5 min on 32 vCPUs (Intel Xeon).", "Together these used 1.9 vCPU-hours."]}}